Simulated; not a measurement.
{"step": "HI* → H* + I*", "face": "HfSi(210)", "about": "Part of a network of reactions for the thermal atomic layer deposition of HfSi on itself. The slab was cut from the crystal at rev-vdW-DF2's lattice (a = 6.878, b = 3.778, c = 5.234 Å), and is 6.0 Å thick, with its lowest 42% of atoms held and Si outermost. In rev-vdW-DF2 it had the lowest surface energy of 39 endings of 9 low-index faces that aren't polar, each in its smallest cell, at chemical potentials midway between those of the film's equilibria with its two neighbouring solids. In rev-vdW-DF2's tests of this slab with Cl, CO and an adatom, a finer k-mesh than the energies' moved an energy of adsorption by up to 0.004 eV (0.2%), a wider cell (where the site was the same) by 0.009 eV (0.5%), and more held layers by 0.07 eV (4.1%), where the percentages are of those energies' mean size.", "method": "Plane-wave PAW DFT in our DFT code. rev-vdW-DF2 made the structures and vibrations, from starts that learned potentials proposed, and r²SCAN+rVV10, optB88-vdW and RPBE are single points on those structures. optB88-vdW is close kin to rev-vdW-DF2, so their agreement shows little, and RPBE has no dispersion, so it binds large fragments too weakly. A star marks what is adsorbed. Each fragment is alone in its cell on a clean face, where a film that grows is crowded and rough. Energies are electronic, with no zero-point energy unless they say so. The slab is Hf24Si24, with its lowest 20 atoms held, in a cell of 1.07 nm² by 22.5 Å, with a dipole correction. Its k-mesh is 2×2 shifted for structures and 3×3 for energies, which are extrapolated from a Gaussian smearing of 0.2 eV. Each energy had a search for lower electronic states. rev-vdW-DF2's also tested for a magnet, and the other methods have spin only where it found one. Wavenumbers are with the slab held still, so by the reduced mass the stretch of a bond to one of its atoms is too low, by up to about half where that atom is much the lighter. Reactants and products are each at their lowest found, and apart, from runs that aren't among those timed here. Free molecules and solids were relaxed in rev-vdW-DF2 too, in cells and meshes of their own, and each method has one cutoff for them and the slab. Atoms count as bonded within 1.22 times the sum of their covalent radii plus 0.1 Å, and hollows of different stacking aren't told apart.", "search": "The learned potential PET-MAD began 18 scans and 40 guesses with the bonds half made, and refined the lowest, which it also tried at 24 other places. Another learned potential climbed from 32 copies of the lowest tops. DFT tried 2 of the lowest paths, and a lower one may exist. Moves between sites and conformers are taken to be faster than the step. One calculator jumped between all these structures, which is the likely cause of any warning on its trajectory's energy.", "known_errors": ["Against 15 barriers of small molecules on Ru, Rh, Ir and NiAl, derived from measurements (three are those of functionals that match molecular beams, one of them RPBE), the mean absolute error was 0.41 eV (46% of the mean size) in rev-vdW-DF2, 0.50 (55%) in r²SCAN+rVV10, 0.35 (39%) in optB88-vdW and 0.16 (18%) in RPBE. On average rev-vdW-DF2 put the 7 from the gas 0.56 eV (77%) too low, the 5 splittings on the surface 0.29 eV (31%) too low and the 3 recombinations 0.28 eV (22%) too high. In rev-vdW-DF2, 29 differences between them of over 0.2 eV (0.87 on average) were 58% off, and 86% had the right sign. So rev-vdW-DF2 missed our pass mark (0.2 eV and 25%, with differences under 50% off and 85% right in sign). RPBE met it. Trends between faces are barely tested. No measured case had a halogen, a precursor or a large ligand, or was on Mo or a silicide.", "A random 162 steps were searched again on PET-MAD alone, about three times as hard and from another seed. In rev-vdW-DF2 its top was over 0.1 eV lower (about 14% of a typical barrier) in 24, and that much higher in 11. Only 10 of the lower ones were converged saddles that lead to the products, and those were at most 0.5 eV lower.", "As a test of the program alone, VASP made r²SCAN+rVV10 single points on the same structures for 1099 steps of smaller fragments without spin. Its barriers differed from our DFT code's by a mean 0.004 eV (0.6% of their mean size), and by at most 0.03."], "outcome": "The top is a saddle that was converged on DFT's forces, with a negative curvature along its mode. DFT relaxations from its two sides gave the structures before and after it. Those could stop at 0.05 eV/Å, so either may be a shelf and no true minimum. The saddle's mode hardly changes the reacting I–H distance, so it's mainly another motion, such as a turn, a slide or an approach to the slab.", "top_above_the_reactants_eV": {"rev-vdW-DF2": 0.11, "r²SCAN+rVV10": 0.12, "optB88-vdW": 0.12, "RPBE": 0.12, "range": "0.01 eV, 9% of their mean size (0.01 eV without RPBE)"}, "top_above_the_free_molecule_eV": {"rev-vdW-DF2": -0.63, "r²SCAN+rVV10": -0.66, "optB88-vdW": -0.65, "RPBE": -0.16, "range": "0.50 eV, 95% of their mean size (0.03 eV without RPBE)", "signs": "agree"}, "reaction_energy_eV": {"rev-vdW-DF2": -1.31, "r²SCAN+rVV10": -1.39, "optB88-vdW": -1.35, "RPBE": -1.24, "range": "0.15 eV, 11% of their mean size (0.08 eV without RPBE)", "signs": "agree"}, "rates": {"about": "By transition-state theory, at kT/h over the highest in free energy of the top and the two sides, with no tunnelling, diffusion or count of equivalent paths. Where two fragments meet, a constant is per site, and is to be multiplied by both coverages. The adsorbate's atoms vibrate harmonically on a rigid slab, with imaginary modes and those under 50 cm⁻¹ raised to that, which understates the entropy of what is loosely bound.", "°C": [200, 300, 400], "forward": {"rev-vdW-DF2_zero_point_change_to_the_top_eV": -0.04, "rev-vdW-DF2_prefactor_over_the_top_at_300_°C_per_s": "9.1e+12", "log10_rate_constant_per_s": {"rev-vdW-DF2": [12.2, 12.3, 12.5], "r²SCAN+rVV10": [12.1, 12.3, 12.4], "optB88-vdW": [12.1, 12.3, 12.4], "RPBE": [12.1, 12.3, 12.4], "range": [0.1, 0.0, 0.1], "range_without_RPBE": [0.1, 0.0, 0.1]}}, "backward": {"rev-vdW-DF2_zero_point_change_to_the_top_eV": -0.05, "rev-vdW-DF2_prefactor_over_the_top_at_300_°C_per_s": "2.5e+13", "log10_rate_constant_per_s": {"rev-vdW-DF2": [-1.3, 1.3, 3.2], "r²SCAN+rVV10": [-2.2, 0.6, 2.6], "optB88-vdW": [-1.8, 0.9, 2.9], "RPBE": [-0.7, 1.8, 3.6], "range": [1.5, 1.2, 1.0], "range_without_RPBE": [0.9, 0.7, 0.6]}}, "from_the_gas": {"about": "Of an ideal gas that is trapped at every collision, and then either leaves or takes this step, on 15 sites a nm².", "collisions_per_site_and_s_at_10_Pa": [7100.0, 6500.0, 6000.0], "log10_chance_per_collision": {"rev-vdW-DF2": [0.0, 0.0, 0.0], "r²SCAN+rVV10": [0.0, 0.0, 0.0], "optB88-vdW": [0.0, 0.0, 0.0], "RPBE": [-0.6, -0.7, -0.8], "range": [0.6, 0.7, 0.8], "range_without_RPBE": [0.0, 0.0, 0.0]}}}, "in_rev-vdW-DF2": {"apart": {"HI*": "I to 1 Hf", "H*": "H to 2 Hf", "I*": "I to 1 Hf"}, "along_the_path": {"before": {"eV_against_the_top_on_the_structures_mesh": -0.09, "parting_I1–H2_Å": 1.66, "bonded": "I to 1 Hf"}, "top": {"eV_against_the_top_on_the_structures_mesh": 0.0, "parting_I1–H2_Å": 1.68, "bonded": "I to 1 Hf"}, "after": {"eV_against_the_top_on_the_structures_mesh": -0.99, "parting_I1–H2_Å": 2.75, "bonded": "I to 1 Hf; H to 1 Hf and 1 Si"}}, "at_the_top": {"bonds_to_the_slab_Å": {"I1–Hf(s)": [3.07]}, "own_bonds_Å": {"I1–H2": 1.68}, "bader_charge_e": -0.04, "bader_charges_e": {"I1": -0.03, "H2": -0.02}, "work_function_eV": {"clean": 4.4, "with_it": 4.1}, "d_band_centre_of_the_bonded_atoms_when_clean_eV": 1.36, "largest_move_of_a_slab_atom_Å": 0.07, "wavenumbers_cm-1": "407i 20 41 71 261 1731", "structure_Å": "I1 0.00 0.00 2.70; H2 -1.62 -0.16 2.29; Hf(s) 0.17 0.06 -0.37"}}, "notes": ["No barrier was sought between the gas and its adsorbed state."], "run_times": ["a search for a fragment's poses with the learned potential PET-MAD (50 atoms): 99 s on 16 vCPUs (Intel Xeon).", "a search for a step's saddles with the learned potential PET-MAD (50 atoms): 336 s on 16 vCPUs (AMD EPYC).", "rev-vdW-DF2 search for a saddle and its ends in our DFT code, with the learned potential PET-MAD choosing the steps (50 atoms): 658 s on 16 vCPUs (AMD EPYC).", "rev-vdW-DF2 relaxation of a slab in our DFT code (48 atoms): 69 s on 16 vCPUs (Intel Xeon).", "rev-vdW-DF2 single point on a slab in our DFT code, with a search for lower electronic states, 3 runs (48 to 50 atoms): 25 to 330 s each on 16 vCPUs (Intel Xeon).", "r²SCAN+rVV10 single point on a slab in our DFT code, with a search for lower electronic states, 2 runs (48 to 50 atoms): 90 to 328 s each on 16 vCPUs (AMD EPYC, Intel Xeon).", "optB88-vdW single point on a slab in our DFT code, with a search for lower electronic states, 2 runs (48 to 50 atoms): 50 to 70 s each on 16 vCPUs (AMD EPYC, Intel Xeon).", "RPBE single point on a slab in our DFT code, with a search for lower electronic states, 2 runs (48 to 50 atoms): 24 to 36 s each on 16 vCPUs (AMD EPYC).", "searches for saddles and their ends with a learned potential, and not DFT (50 atoms): 26 s on one shared H100.", "rev-vdW-DF2 force constants of an adsorbate by finite differences in our DFT code (50 atoms): 313 s on 16 vCPUs (Intel Xeon)."]}